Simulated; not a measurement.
{"formula": "CaMgInSn", "space_group": "Pmmm", "property": "Mössbauer parameters", "of": {"nucleus": "119Sn"}, "method": {"name": "r²SCAN", "program": "dft", "known_error": "In our tests its isomer shifts missed 27 measured ones by 0.12 mm/s on average, and its splittings were typically a quarter off, and too large for tin(II)."}, "notes": ["The parameters are for atoms at rest. Velocities are for the γ ray of 23.87 keV. The splitting has the sign of eQVzz, for the excited level's tabulated quadrupole moment Q of −132 mb (Stone, IAEA, INDC(NDS)-0833, 2021).", "The isomer shift is against CaSnO₃ or SnO₂, from the density at the nucleus by a straight line that is fitted to the measured shifts of 27 sites. How well it ranks similar crystals hasn't been tested.", "Spin–orbit coupling is left out, which can move the gradients at and beside In and Sn. In our tests it moved some heavy elements' by next to nothing, and Bi's in Bi₂Se₃ by over half.", "Where the asymmetry is near 1, the signs and Vzz's axis say little."], "structure": {"cell": {"a": 4.497, "b": 4.673, "c": 4.766}, "sites": [["Ca", "1a", 0, 0, 0], ["Mg", "1g", 0, 0.5, 0.5], ["In", "1d", 0.5, 0, 0.5], ["Sn", "1f", 0.5, 0.5, 0]], "relaxed_in": "r²SCAN", "starting_structure": "a calculated one from the Alexandria database"}, "values": {"sites": {"Sn": {"isomer_shift_mm_per_s": 2.15, "quadrupole_splitting_mm_per_s": -1.46, "Vzz_1e21_V_per_m2": 15.8, "asymmetry": 0.84, "Vzz_axis": "along c"}}}, "ground_state": {"method": "r²SCAN", "program": "dft", "energy_above_hull_meV_per_atom": 103, "magnetic_order": "none"}, "notes_on_the_results": {"notes": ["By Löwdin's projections, Sn's valence shell holds 1.50 s and 3.16 p electrons, of which the p orbital along the axis of Vzz holds 0.92 electrons, and the two across it 1.12 each on average. These counts move charge from anions to cations, so they compare only between sites with like neighbours, and to about 0.03 electron. In our tests an imbalance of under 0.2 electron followed the gradient poorly. In a few test crystals an s electron was worth about +3.6 mm/s of shift, and a p electron −0.4."]}, "run_times": {"this_property": ["r²SCAN single point with electric field gradients, 2 runs (4 atoms): 11 s (3,744 k-points) and 20 s (9,792 k-points) on 16 vCPUs (AMD EPYC).", "r²SCAN single point (4 atoms, 1,960 k-points): 31 s on 4 vCPUs (AMD EPYC).", "Together these used 10 vCPU-minutes."]}}